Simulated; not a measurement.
{"formula": "Na2N2O3·H2O", "space_group": "Pbcm", "property": "spin–orbit splittings at the band edges", "method": {"name": "r²SCAN with spin–orbit coupling", "program": "dft", "known_error": "In our tests on 11 semiconductors with no atom heavier than tellurium, r²SCAN's split-off energies were typically 5% under the measured ones (in Carrier and Wei, arXiv:cond-mat/0403409), while its gaps are usually too narrow, and its spin splittings have had only one test against measurement (Sakano et al., arXiv:1205.3005)."}, "notes": ["The bands, and so the gap, were made self-consistent with spin–orbit coupling, with no atom moved.", "The crystal has an inversion, which with time reversal keeps every level twofold, so no band's spins are split.", "Coordinates of k are in the reciprocal axes of the conventional cell.", "The remaining notes are on the crystal's structure and ground state.", "The gap in r²SCAN is typically 20 to 30% too narrow, by our tests."], "values": {"r²SCAN_gap_without_the_coupling_eV": 3.36, "r²SCAN_gap_with_the_coupling_eV": 3.36, "valence_top_at": "Γ", "conduction_bottom_at": "near k = (0.46, 0, 0.29)", "valence_spin_splitting_meV": 0, "valence_spin_splitting_coefficient_α_eV_Å": 0, "conduction_spin_splitting_meV": 0, "conduction_spin_splitting_coefficient_α_eV_Å": 0}, "structure": {"cell": {"a": 6.312, "b": 9.654, "c": 6.644}, "sites": [["Na", "4a", 0, 0, 0], ["Na", "4c", 0.3311, 0.25, 0], ["N", "4d", 0.3861, 0.5244, 0.25], ["N", "4d", 0.4266, 0.973, 0.25], ["H", "8e", 0.1765, 0.7229, 0.6052], ["O", "4c", 0.9241, 0.25, 0], ["O", "4d", 0.2353, 0.4275, 0.25], ["O", "4d", 0.2641, 0.0574, 0.25], ["O", "4d", 0.3924, 0.8392, 0.25]], "relaxed_in": "r²SCAN", "starting_structure": "a measured one from the Crystallography Open Database"}, "ground_state": {"method": "r²SCAN", "program": "dft", "energy_above_hull_meV_per_atom": 152, "magnetic_order": "none"}, "notes_on_the_results": {"notes": ["Without the coupling, neither edge is a threefold level that lies clear of the other bands, so no split-off energy is given."]}, "run_times": {"this_property": ["r²SCAN+SOC single point with band energies (40 atoms, 24 k-points, with a search for the band edges over many further k-points): 22 s on 16 vCPUs (AMD EPYC)."]}}